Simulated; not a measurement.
{"formula": "Ag6SiF12", "space_group": "R-3", "property": "surface energy and work function", "of": {"face": "(1 1 -2 0)", "termination": "AgF, with Ag at 0.78 Å beneath it as cut"}, "method": {"name": "r²SCAN on a slab", "program": "dft", "known_error": "In our r²SCAN tests on four faces of Fe and Ni, work functions were 0.25 to 1.0 eV too low, and Fe's mean surface energy matched measurement; other magnets' are untested."}, "notes": ["The slab was started in the crystal's magnetic order, and no other was tried at the face.", "The surface stress is rough: in our test on one face of a metal, it went from 0.8 to 1.9 N/m with the mesh and the thickness.", "The slab is bare and stoichiometric. A learned potential (PET-OMat) chose its cut and starting positions, from which r²SCAN relaxed it. A reconstruction may have been missed, and no other thickness was tried.", "The remaining notes are on the crystal's structure and ground state.", "Without a U, r²SCAN can turn an insulating oxide or halide with moments into a metal.", "r²SCAN can give a metal moments that are too large, or that the real one lacks, and can choose the wrong order."], "caution": "Some of these results are doubtful; see the notes after them.", "values": {"surface_energy_J_per_m2": 0.29, "work_function_eV": 6.35, "tensile_surface_stress_averaged_over_directions_N_per_m": 0.0, "outer_atoms_move_out_from_slab_middle_A": {"F": -0.54, "Ag": -1.1}}, "structure": {"cell": {"a": 9.944, "c": 9.574}, "sites": [["Ag", "18f", 0.044, 0.2471, 0.6547], ["Si", "3a", 0, 0, 0], ["F", "18f", 0.0241, 0.2343, 0.3992], ["F", "18f", 0.0597, 0.1605, 0.8986]], "relaxed_in": "r²SCAN", "starting_structure": "a calculated one from the Open Quantum Materials Database", "slab": {"atoms": 57, "thickness_A": 14.9, "surface_cell": {"a": 6.57, "b": 8.58, "gamma": 102.9}}}, "ground_state": {"method": "r²SCAN", "program": "dft", "energy_above_hull_meV_per_atom": 9, "magnetic_order": "ferromagnetic", "kind_of_order_is_decided_in_this_method": false}, "notes_on_the_results": {"notes": ["Relaxing moves Ag atoms by up to 1.1 Å, so the values are of a face that has rearranged, and may no longer end as it was cut.", "The atoms of so soft a crystal can stay where the learned potential left them, with forces under the limit, so the outer atoms' moves are unsure.", "The cut breaks 7.3 Ag–F (2.17 Å) bonds per nm², besides 14.6 Ag–F (2.67 to 2.89 Å) contacts, for the two new faces together.", "The remaining notes are on the crystal's structure and ground state.", "The magnetic order is undecided, since the lowest states are too close to rank with confidence.", "The ground state's Fermi level lies about 0.3 eV below a gap of about 1.7 eV, with 2 holes between them for every 19 atoms."]}, "run_times": {"this_property": ["The learned potential PET-OMat, first guess at the structure, which DFT may not use (19 atoms): 11 s on 4 vCPUs (Intel Xeon).", "The learned potential PET-OMat, screening and relaxations of candidate slabs, 4 runs: from 79 s (at most 96 atoms, 1 face) to 6.0 min (at most 96 atoms, 12 faces) on 16 vCPUs, summing to 13 min.", "r²SCAN relaxation in a fixed cell, 3 runs (spin-polarised, cell with vacuum): from 2.1 min (76 atoms, 16 k-points, 8 steps) to 8.3 min (57 atoms, 30 k-points, 9 steps) on 16 vCPUs (Intel Xeon), summing to 15 min.", "r²SCAN single point, 6 runs (spin-polarised): from 2.6 min (76 atoms, 36 k-points, cell with vacuum) to 7.2 min (57 atoms, 63 k-points, cell with vacuum) on 16 vCPUs (Intel Xeon), summing to 28 min.", "Together these used 15 vCPU-hours.", "These runs were for 3 cuts of its faces together."]}}